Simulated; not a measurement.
{"material": "amorphous Si₇₇Al₁₅Na₈ oxide", "nominal_atomic_percent": {"Al": 5.35, "Na": 2.85, "O": 64.35, "Si": 27.45}, "how_its_cells_were_made": "The learned potential PET-MAD-S 1.6 cooled 6 melts of about 98 atoms (starting temperature 3800 to 4500 K) at 85 to 99 K/ps, with its pressure corrected to DFT's, to 45% of their starting temperature, and then to 300 K in a few ps. VASP, in r²SCAN+rVV10 without spin, then relaxed each glass's atoms and volume at 0 K. Springs kept the hot anions from pairing. So fast a quench leaves more disorder than a real glass has, and the composition may really crystallise or unmix.", "cells": 6, "density": {"method": "The volume that VASP's r²SCAN+rVV10 gave after the learned potential's quench.", "known_error": "It was 4% from the measured density (root mean square) in 45 oxide glasses and dense films.", "caution": "Some of these results are doubtful; see the notes after them.", "g_per_cm3": 2.3, "notes_on_the_results": {"caution": ["In cell 3, 10% of the volume lies over 2.2 Å from any atom, where another cell of this glass has 4%. Such holes can put the density, the conductivity and the dielectric constants far under a dense film's."]}}, "thermal_conductivity": {"method": "Calculated by the harmonic theory of Allen and Feldman, in r²SCAN+rVV10 without spin, by our plane-wave PAW DFT code. That relaxed each cell's atoms again at its volume, to 0.003 eV/Å, and found its force constants by perturbation theory, at 500 eV and Γ. They were interpolated to 4×4×4 wavevectors, with the long-ranged forces of the Born charges. A mode's diffusivity sums its couplings to the others by the heat flux, and we gave that sum's delta function a Gaussian's standard deviation of 1.5 meV, which is four spacings of the lower half of the modes. The modes have Bose–Einstein statistics, and the structure is frozen at every temperature. Anharmonicity, the long free paths of sound waves, any electrons' heat and a film's interfaces are left out.", "known_error": "It usually reads low, and it failed its check on films. For about 55 bulk oxide glasses at room temperature, it gave a median 0.8 of the measured value, and 0.65 to 1.1 for eight in ten. About a quarter of those were measured as diffusivities, which we multiplied by our own heat capacities. For 19 oxide and nitride films the median was 0.8 too, but that range was 0.5 to 1.6, and it predicted the changes between one laboratory's films no better than assuming none. In–Zn and In–Ga–Zn oxides read 0.45 to 0.75, and no oxide of Hf or Zr could be checked. Other temperatures are nearly unchecked, and the cold values can be much lower still, as Si₃N₄'s was at 100 K.", "numerical_tests": "In tests on three to fourteen oxide cells each, other k-points, a higher cutoff or HSE06 moved the value at 300 K by under 2%. Twice the atoms moved Al₂O₃'s by 2%, and SiO₂'s by −1 ± 8%. VASP's force constants, with our own sum, agreed within 3% in two cells.", "cautions": ["Some of these results are doubtful; see the notes after them."], "at_300_k_w_per_m_k": 0.871, "its_standard_error_over_the_cells": 0.01, "by_cell_at_300_k_w_per_m_k": {"1": 0.845, "2": 0.87, "3": 0.821, "4": 0.894, "5": 0.89, "6": 0.907}, "thermal_diffusivity_at_300_k_mm2_per_s": 0.502, "by_temperature_w_per_m_k": {"100 K": 0.43, "150 K": 0.599, "200 K": 0.718, "250 K": 0.805, "300 K": 0.871, "400 K": 0.963, "500 K": 1.02, "600 K": 1.06}, "notes_on_the_results": {"cautions": ["In cell 1, some interpolated modes away from Γ are imaginary, and are left out.", "Cell 5: It had an imaginary mode of 13.7 cm⁻¹ at Γ, and was pushed along that and relaxed again."]}}, "minimum_thermal_conductivity": {"method": "Cahill and Pohl's formula, for comparison, with the speeds of sound from Voigt's averages of VASP's r²SCAN+rVV10 elastic constants. For those a learned potential proposed how the ions follow a strain.", "known_error": "For about 75 oxides and nitrides, the value at 300 K was a median 1.0 times the measured one, and 0.7 to 1.6 for eight in ten. Such cells' Young's moduli average about a fifth under the measured ones, so the speeds are probably a tenth low.", "longitudinal_and_transverse_speeds_km_per_s": [5.59, 3.36], "at_300_k_w_per_m_k": 1.0, "at_high_temperature_w_per_m_k": 1.2}, "thermodynamics": {"method": "Our harmonic sums over the same r²SCAN+rVV10 modes of our DFT code, at constant volume.", "known_error": "They weren't checked against measurements. They leave out anharmonicity, expansion, the glass transition and the configurational entropy.", "heat_capacity_j_per_g_k": {"100 K": 0.274, "150 K": 0.427, "200 K": 0.555, "250 K": 0.663, "300 K": 0.753, "400 K": 0.89, "500 K": 0.983, "600 K": 1.05}, "vibrational_entropy_at_300_k_j_per_k_and_mole_of_atoms": 14.7, "zero_point_energy_mev_per_atom": 100.0}, "vibrations": {"method": "Our sums over the same harmonic r²SCAN+rVV10 modes and Allen–Feldman diffusivities of our DFT code, with the cells pooled. A participation ratio is 1 where all atoms share a mode's energy equally.", "known_error": "They weren't checked against measurements. In four cells of various glasses, VASP's wavenumbers agreed within about 5 cm⁻¹ (root mean square). So small a cell describes the lowest band poorly, and overstates a localised mode's participation ratio.", "columns": ["per cent of the modes", "their mean diffusivity in mm²/s", "per cent of the conductivity at 300 K", "their mean participation ratio at Γ", "per cent of the infrared intensity at Γ, by the Born charges of every cell"], "by_wavenumber_per_cm": {"0 to 100": [6.4, 0.871, 18.1, 0.36, 0.2], "100 to 200": [12.1, 0.707, 26.9, 0.45, 0.6], "200 to 300": [12.5, 0.56, 20.3, 0.47, 1.3], "300 to 400": [12.9, 0.44, 14.9, 0.48, 4.3], "400 to 500": [11.4, 0.329, 8.6, 0.45, 10.4], "500 to 600": [5.7, 0.28, 3.0, 0.39, 3.1], "600 to 700": [5.2, 0.353, 2.9, 0.35, 3.6], "700 to 800": [7.3, 0.282, 2.5, 0.32, 6.7], "800 to 900": [5.7, 0.156, 0.9, 0.21, 6.9], "900 to 1000": [4.3, 0.067, 0.2, 0.09, 14.8], "1000 to 1100": [8.4, 0.192, 0.9, 0.21, 33.4], "1100 to 1200": [6.3, 0.277, 0.7, 0.19, 12.6], "1200 to 1300": [1.6, 0.195, 0.1, 0.09, 1.9], "1300 to 1400": [0.1, 0.022, 0.0, 0.02, 0.1]}}, "dielectric_response": {"method": "Perturbation theory in r²SCAN+rVV10 by our DFT code, on a shifted 2×2×2 mesh, with the ions' part from the harmonic modes at Γ. One soft mode can dominate that part in a cell, so these are medians over every cell.", "known_error": "These weren't themselves checked against measurements. In 356 oxide cells both constants were a median 2% above those of a method in VASP, whose static constant erred by about 25% against measured oxides. That one was 1.6 to 1.8 times too high for five of nine films with much La or Zr, and only 0.4 to 0.6 of the four highest measured constants, those of Nb₂O₅, SrTa₂O₆, LaLuO₃ and a bismuth borate.", "electronic_dielectric_constant": 2.21, "static_dielectric_constant": 4.64, "mean_born_charges_e": {"Al": 2.64, "Na": 1.11, "O": -1.61, "Si": 3.13}}, "run_times": ["r²SCAN+rVV10 relaxation, perturbation theory with a field and Allen–Feldman sums in our DFT code, 6 runs (98 to 99 atoms): 291 to 803 s each on 16 vCPUs (AMD EPYC)."]}